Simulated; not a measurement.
{"formula": "Ag8GeS6", "space_group": "Pna2_1", "property": "refractive index and optical absorption", "method": {"name": "r²SCAN by independent particles, moved to HSE06's gap, without excitons, local fields, phonons or spin–orbit coupling", "program": "dft", "known_error": "In our tests on 54 crystals with direct gaps over 1.2 eV, it missed the refractive index measured below the gap by 3% on average, while Abbe numbers were about a quarter too high, and absorption near the edge was often only half the measured."}, "notes": ["The onsets share the error of HSE06's gap. In our tests on 80 compounds of Cu or Ag, HSE06 missed the measured gap by 0.35 eV on average, and was usually too narrow.", "The remaining notes are on the crystal's structure and ground state.", "r²SCAN puts Cu's and Ag's filled d levels too high, so such a compound's gap is typically 0.6 to 1.1 eV too narrow, and can close."], "caution": "Some of these results are doubtful; see the notes after them.", "values": {"refractive_index_at_long_wavelengths": 2.73, "electronic_permittivity": 7.45, "refractive_index_at_589_nm": 3.02, "refractive_index_at_589_nm_by_polarisation": {"along a": 3.02, "along b": 3.05, "along c": 3.0}, "birefringence_at_long_wavelengths": 0.057, "birefringence_at_589_nm": 0.047, "abbe_number": null, "onset_of_direct_absorption_at_1_per_μm_eV": 1.69, "onset_above_band_gap_eV": 0.15, "onset_of_direct_absorption_at_10_per_μm_eV": 2.88, "direct_absorption_at_589_nm_per_μm": 4.6, "efficiency_of_an_ideal_solar_cell_0.5_μm_thick_by_direct_absorption_percent": 26.6}, "structure": {"cell": {"a": 15.187, "b": 7.489, "c": 10.618}, "sites": [["Ag", "4a", 0.0137, 0.0175, 0], ["Ag", "4a", 0.059, 0.2337, 0.2236], ["Ag", "4a", 0.0683, 0.5725, 0.9048], ["Ag", "4a", 0.0911, 0.6064, 0.5825], ["Ag", "4a", 0.1324, 0.2698, 0.7582], ["Ag", "4a", 0.2234, 0.0057, 0.9714], ["Ag", "4a", 0.2305, 0.8765, 0.5755], ["Ag", "4a", 0.2407, 0.6353, 0.7945], ["Ge", "4a", 0.1234, 0.7317, 0.2372], ["S", "4a", 0.004, 0.7274, 0.1164], ["S", "4a", 0.1139, 0.8259, 0.7549], ["S", "4a", 0.1204, 0.2709, -0.0056], ["S", "4a", 0.1217, 0.4942, 0.3631], ["S", "4a", 0.1276, 0.9727, 0.3612], ["S", "4a", 0.2402, 0.7286, 0.1125]], "relaxed_in": "r²SCAN", "starting_structure": "a measured one from the Crystallography Open Database"}, "ground_state": {"method": "r²SCAN", "program": "dft", "energy_above_hull_meV_per_atom": 0, "magnetic_order": "none"}, "notes_on_the_results": {"notes": ["Every transition is moved up by 0.59 eV, which makes the least direct gap 1.54 eV, as in HSE06. That is also its band gap.", "The transition across r²SCAN's least direct gap, at Γ, is weak: its Kane energy 2|p|²/m is 0.51 eV, as a mean over polarisations (1.5 along a, 0.00 along b and 0.00 along c). The first transition at that point whose mean Kane energy is 1 eV or more lies 0.15 eV higher.", "Some polarisation reaches 1 per μm at 1.60 eV, and at 1.84 eV all of them do, a spread of 0.23 eV. By axis, it is first reached at 1.60 eV along a, 1.84 eV along b and 1.68 eV along c.", "Up to 9 eV, the mean ε₂, smoothed by 0.1 eV, has a peak of 8.3 at 6.1 eV.", "Light of 589 nm lies above the direct gap, so the index there is the real part of a complex one, which we haven't tested and which can change fast with the wavelength. The mean index rises by 0.0518 from 656 to 486 nm, for an Abbe number of 39.1, which doesn't count, since the crystal absorbs at or near those wavelengths.", "Sunlight (AM1.5G) offers 27.8 mA/cm² above the band gap of 1.54 eV, of which a film 500 nm thick on a mirror, with no reflection at its front, absorbs 23.4. With only the radiative loss of a perfect absorber with that gap, a film's efficiency would be 26.6%."]}, "run_times": {"this_property": ["HSE06 single point (60 atoms, 4 k-points): 45 s on 32 vCPUs (AMD EPYC).", "r²SCAN single point with independent-particle optics, 2 runs (60 atoms, 36 k-points): 9.3 min (1 k-point for the optics, 83 empty bands) and 2.6 h (230 empty bands, k·p interpolation between the k-points) on 16 vCPUs (Intel Xeon).", "Together these used 44 vCPU-hours."]}}